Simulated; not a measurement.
{"formula": "Sr2Zn2Sb3", "space_group": "C2/m", "property": "core-level shift in X-ray photoemission", "of": {"line": "Sr 3d", "reference": "strontium, in space group 225"}, "method": {"name": "r²SCAN without spin–orbit coupling, with a core electron taken out of one atom in a supercell of 42 atoms, and the valence electrons relaxed (ΔSCF). Our own script subtracts the reference crystal's result", "program": "VASP 6.6.1, with our DFT code and pydefect 0.10.1 for a charged supercell's images", "known_error": "In our tests on 31 lines of mostly covalent crystals with a gap and no oxygen or halogen, it missed the measured shifts by 0.3 eV on average, usually too high, and by about 0.9 in diamond, AlN and ZnS, while in ionic oxides most shifts were about 1 eV too high."}, "notes": ["The hole leaves the supercell charged. The screening part includes a correction of +0.13 eV for its periodic images, with the electrons' permittivity of 12.9 to 16.6 that our DFT code gives in r²SCAN.", "Counted from the valence band's top, as the known error's measurements of such crystals are too, a shift tells as much of that top as of the atom's charge. Counted from the Fermi level, as most spectra are, the line would lie higher by up to that top's real distance from the conduction band. The top is r²SCAN's, whose error differs between kinds of state, so a small shift between two crystals with unlike tops may be the functional's.", "If the valence band's top is mainly of the p states of Sb, spin–orbit coupling would raise it, and the shift with it, by tenths of an eV.", "The sites of Sr are numbered as the structure lists them, and a value without a site is the mean over its atoms.", "A positive shift is a higher binding energy than the reference's. The initial-state part is from the level's depth in the ground state, and the screening part is positive where the hole is screened less well than in the reference. Satellites, vibrations and surfaces are left out.", "The level's depth is from the crystal's own cell, and the screening part from two runs of the supercell with the same settings, with the hole and without. There the hole's atom is a species of its own, and the others may have softer PAW files.", "The reference was calculated at its measured structure.", "The remaining notes are on the crystal's structure and ground state.", "The ground state's two gaps alone don't show whether spin–orbit coupling has inverted the bands."], "caution": "The crystal's structure or ground state is in some doubt; see the notes after the results.", "values": {"binding_energy_from_the_valence_band_top_eV": 133.83, "binding_energy_shift_eV": -0.37, "initial_state_part_eV": -0.83, "screening_part_eV": 0.46, "binding_energy_from_the_valence_band_top_by_site_eV": {"Sr1": 133.98, "Sr2": 133.67}, "binding_energy_shift_by_site_eV": {"Sr1": -0.22, "Sr2": -0.53}, "initial_state_part_by_site_eV": {"Sr1": -0.71, "Sr2": -0.95}, "screening_part_by_site_eV": {"Sr1": 0.49, "Sr2": 0.43}, "counted_from": "the valence band's top", "reference_counted_from": "the Fermi level"}, "structure": {"cell": {"a": 17.222, "b": 4.567, "c": 12.651, "beta": 126.65}, "sites": [["Sr", "4i", 0.1003, 0, 0.4426], ["Sr", "4i", 0.2384, 0, 0.8426], ["Zn", "4i", 0.0924, 0, 0.154], ["Zn", "4i", 0.4611, 0, 0.1914], ["Sb", "4i", 0.1068, 0, 0.9535], ["Sb", "4i", 0.3453, 0, 0.6989], ["Sb", "4i", 0.4162, 0, 0.3673]], "relaxed_in": "r²SCAN+rVV10", "starting_structure": "a calculated one, made by putting other elements into a structure from the Materials Project or the Crystallography Open Database and relaxing it with the learned potential PET-OMat"}, "ground_state": {"method": "r²SCAN+rVV10", "program": "our DFT code", "energy_above_hull_meV_per_atom": 0, "magnetic_order": "none"}, "notes_on_the_results": {"notes": ["The remaining notes are on the crystal's structure and ground state.", "In r²SCAN+rVV10, a gap as narrow as this crystal's is often half the real one, or less."]}, "run_times": {"this_property": ["Our DFT code, r²SCAN DFPT permittivity and Born charges with their ground state (14 atoms, 80 k-points, 135-point k-mesh for the density and further k-points of its own for the field's response): 5.0 min on 16 vCPUs (Intel Xeon).", "pydefect, image-charge correction: 2 s on 4 vCPUs (AMD EPYC).", "Its runs, timed or not, include those on its reference."]}}